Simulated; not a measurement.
{"formula": "CaHfTi2O7", "space_group": "P-1", "property": "point defect", "of": {"defect": "Nb on Hf's site", "site": ["Hf", "2i", 0.4993, 0.7551, 0.9739]}, "method": {"name": "HSE06 supercell at one k-point, with the atoms held where r²SCAN left them after a search in PBEsol, and corrected for its size", "program": "VASP 6.6.1, with our DFT code for the band gap and the permittivities, and pydefect 0.10.1 for the correction"}, "notes": ["Charges from +1 to −1 were calculated, in a supercell of 132 atoms whose images lie 12.4 Å apart. There, at one mean-value k-point, away from Γ, VASP relaxed eleven defect structures with PBEsol, and then, with r²SCAN, the best at each charge that the defect held. A relaxation stops, often at its first step in the second functional, once it is predicted to gain under 4 meV more in the first or 8 meV in the second, and that gain is counted. One that runs out of steps may have up to 50 meV left. The size correction (after Kumagai and Oba) uses a static permittivity of 37 to 56 by axis. Of two sites it is on the one that is lowest at a charge of +1, by 0.09 eV in PBEsol. Its other charges were started only there, and on another site its levels may differ.", "Only the nearest neighbours are listed, so longer bonds may be left out.", "In such a compound of Ti, HSE06's gap may be too wide as well as too narrow, and the levels' depths err with it.", "The remaining notes are on the crystal's structure and ground state.", "In a wide-gap oxide of Ti, V, Nb, Ta, Mo or W, the gap in r²SCAN is typically 0 to 15% below the measured edge of absorption, by our tests."], "caution": "Some of these results are doubtful; see the notes after them.", "values": {"host_band_gap_eV": 4.63, "stable_charges": [1, 0], "transition_levels": [{"charges": "+1/0", "above_valence_band_eV": 3.85, "below_conduction_band_eV": 0.78}]}, "structure": {"cell": {"a": 7.188, "b": 7.216, "c": 11.335, "alpha": 81.03, "beta": 80.87, "gamma": 60.64}, "sites": [["Ca", "2i", 0.0002, 0.2451, 0.0095], ["Ca", "2i", 0.2527, 0.4995, 0.4998], ["Hf", "2i", 0.2544, 0.9989, 0.4756], ["Hf", "2i", 0.4993, 0.7551, 0.9739], ["Ti", "2i", 0.0838, 0.4774, 0.2531], ["Ti", "2i", 0.1272, 0.8768, 0.2454], ["Ti", "2i", 0.3589, 0.6341, 0.7475], ["Ti", "2i", 0.374, 0.1287, 0.7515], ["O", "2i", 0.0381, 0.882, 0.4178], ["O", "2i", 0.0666, 0.2226, 0.7858], ["O", "2i", 0.0775, 0.838, 0.7825], ["O", "2i", 0.1111, 0.3256, 0.4015], ["O", "2i", 0.1655, 0.3927, 0.1032], ["O", "2i", 0.2111, 0.8764, 0.0706], ["O", "2i", 0.2444, 0.4458, 0.7219], ["O", "2i", 0.2991, 0.5553, 0.2784], ["O", "2i", 0.3397, 0.9248, 0.2933], ["O", "2i", 0.3774, 0.1166, 0.5823], ["O", "2i", 0.3798, 0.705, 0.5734], ["O", "2i", 0.3808, 0.1247, 0.9207], ["O", "2i", 0.3841, 0.5344, 0.9163], ["O", "2i", 0.4438, 0.8353, 0.792]], "relaxed_in": "r²SCAN", "starting_structure": "a guess, made by putting other elements into another crystal's structure, and relaxing or resizing it with learned potentials"}, "ground_state": {"method": "r²SCAN", "program": "our DFT code", "energy_above_hull_meV_per_atom": 0, "magnetic_order": "none"}, "notes_on_the_results": {"notes": ["VASP then ran HSE06 on three of the defect's structures and on the perfect cell, with the atoms held. Those are the states that were stable in r²SCAN or might become so, with any other spin that lay lowest in PBEsol but that neither of the two could hold, and the hybrid hasn't tested any other charge. The valence-band top is the perfect cell's highest level, moved by r²SCAN's step from its k-point to the true top, and the gap of 4.6 eV is HSE06's by our DFT code. These values leave out spin–orbit coupling, which hardly changes the ground state's gap.", "As the Fermi level rises through the gap, the defect's charge goes from +1 to 0. (+1/0) lies 3.85 eV above the valence-band top and 0.78 eV below the conduction-band bottom. No negative state was found to be stable in the gap.", "Counting from the valence-band top, the study from r²SCAN's energies, in the same gap, has (+1/0) at 3.92 eV.", "At a charge of +1, it has 7 O at 1.90 to 2.43 Å, where Hf had 7 O at 2.02 to 2.37 Å. At a charge of 0, with one unpaired electron and 81% of the atoms' spin on one Ti, it has 7 O at 1.91 to 2.46 Å, where Hf had 7 O at 2.02 to 2.37 Å.", "At a charge of 0, HSE06 leaves a force of 0.7 eV/Å, net of any in the perfect cell, on an atom, so that state might gain up to some tenths of an eV by relaxing.", "Where Nb has a partly filled d or f shell, its levels are less sure, since its structures and spins come from semilocal functionals, and a hybrid too can misplace such a shell. At a charge of −1 the extra electrons spread widely from each of the search's usual starting structures that settled in PBEsol, whose conduction band lies too low. So four distorted starting structures were relaxed again at a k-point where that band lies 0.08 eV higher. None gave a settled structure with those electrons localised in the gap. A DX centre isn't ruled out."], "on_the_method": {"known_error": "Twenty donors' levels were 0.13 eV from measured ones on average, but the eight deeper than 0.1 eV were 0.3 off and the worst 1.2."}}, "run_times": {"this_property": ["Our DFT code, r²SCAN single point (44 atoms, 24 k-points): 7 s on 16 vCPUs (AMD EPYC).", "Our DFT code, HSE06 single point with band energies (44 atoms, 12 k-points, bands at 5 k-points): 4.2 min on 16 vCPUs (AMD EPYC).", "Our DFT code, r²SCAN single point with band energies (44 atoms, 48 k-points, bands at 4 k-points): 13 s on 16 vCPUs (AMD EPYC).", "Our DFT code, r²SCAN DFPT Γ-point phonons, permittivity and Born charges with their ground state (44 atoms, 24 k-points, further k-points of its own for the field's response): 12 min on 16 vCPUs (Intel Xeon).", "pydefect, finite-size charge corrections, 20 runs: 2 to 4 s each on 4 vCPUs, summing to 57 s.", "Its runs, timed or not, include those on the perfect crystal, and the semilocal search for the defect's structures."]}}